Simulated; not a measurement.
{"formula": "LaTaO4", "space_group": "P2_1/c", "property": "spin–orbit splittings at the band edges", "method": {"name": "r²SCAN with spin–orbit coupling", "program": "dft", "known_error": "In our tests on 11 semiconductors with no atom heavier than tellurium, r²SCAN's split-off energies were typically 5% under the measured ones (in Carrier and Wei, arXiv:cond-mat/0403409), while its gaps are usually too narrow, and its spin splittings have had only one test against measurement (Sakano et al., arXiv:1205.3005)."}, "notes": ["The bands, and so the gap, were made self-consistent with spin–orbit coupling, with no atom moved.", "The crystal has an inversion, which with time reversal keeps every level twofold, so no band's spins are split.", "Coordinates of k are in the reciprocal axes of the conventional cell.", "The remaining notes are on the crystal's structure and ground state.", "A crystal with this formula and space group has been made, but this one began from another, predicted structure, and needn't have the same arrangement of atoms.", "In a wide-gap oxide of Ti, V, Nb, Ta, Mo or W, the gap in r²SCAN is typically 0 to 15% below the measured edge of absorption, by our tests."], "caution": "The crystal's structure or ground state is in some doubt; see the notes after the results.", "structure": {"cell": {"a": 5.831, "b": 5.217, "c": 5.747, "beta": 104.73}, "sites": [["La", "2a", 0, 0, 0], ["Ta", "2d", 0.5, 0, 0.5], ["O", "4e", 0.1806, 0.1347, 0.3989], ["O", "4e", 0.3918, 0.7428, 0.7184]], "relaxed_in": "r²SCAN", "starting_structure": "a calculated one from the Alexandria database"}, "values": {"r²SCAN_gap_without_the_coupling_eV": 3.28, "r²SCAN_gap_with_the_coupling_eV": 3.26, "valence_top_at": "zone-boundary point k = (0.5, 0, 0)", "conduction_bottom_at": "Γ", "valence_spin_splitting_meV": 0, "valence_spin_splitting_coefficient_α_eV_Å": 0, "conduction_spin_splitting_meV": 0, "conduction_spin_splitting_coefficient_α_eV_Å": 0}, "ground_state": {"method": "r²SCAN", "program": "dft", "energy_above_hull_meV_per_atom": 110, "magnetic_order": "none"}, "notes_on_the_results": {"notes": ["Without the coupling, neither edge is a threefold level that lies clear of the other bands, so no split-off energy is given.", "The remaining notes are on the crystal's structure and ground state.", "The crystal lies 110 meV per atom above another structure of this formula, a measured one (COD 1528966) in space group P2_1/c too but with its atoms arranged differently."]}, "run_times": {"this_property": ["r²SCAN+SOC single point with band energies (12 atoms, 60 k-points, with a search for the band edges over many further k-points): 10 s on 16 vCPUs (AMD EPYC)."]}}